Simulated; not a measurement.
{"formula": "KMgF3", "space_group": "Pm-3m", "property": "point defect", "of": {"defect": "interstitial K"}, "method": {"name": "HSE06 supercell at one k-point, with the atoms held where r²SCAN left them after a search in PBEsol, and corrected for its size", "program": "VASP 6.6.1, with our DFT code for the band gap and the permittivities, and pydefect 0.10.1 for the correction"}, "notes": ["Charges from +1 to −1 were calculated, in a supercell of 60 atoms whose images lie 9.8 Å apart. There, at one mean-value k-point, away from Γ, VASP relaxed seven defect structures with PBEsol, and then, with r²SCAN, the best at each charge that the defect held. A relaxation stops, often at its first step in the second functional, once it is predicted to gain under 4 meV more in the first or 8 meV in the second, and that gain is counted. One that runs out of steps may have up to 50 meV left. The size correction (after Kumagai and Oba) uses a static permittivity of 6.2.", "Only its likeliest places were calculated, so a lower one may have been missed. Only the nearest neighbours are listed, so longer bonds may be left out.", "The remaining notes are on the crystal's structure and ground state.", "The gap of a halide in r²SCAN is typically 25 to 35% too narrow, by our tests."], "caution": "Some of these results are doubtful; see the notes after them.", "values": {"host_band_gap_eV": 9.61, "stable_charges": [1, 0], "further_charges_may_be_stable": true, "transition_levels": [{"charges": "+1/0", "above_valence_band_eV": null, "below_conduction_band_eV": null}]}, "structure": {"cell": {"a": 3.981}, "sites": [["K", "1a", 0, 0, 0], ["Mg", "1b", 0.5, 0.5, 0.5], ["F", "3c", 0, 0.5, 0.5]], "relaxed_in": "r²SCAN", "starting_structure": "a measured one from the Crystallography Open Database"}, "ground_state": {"method": "r²SCAN", "program": "our DFT code", "energy_above_hull_meV_per_atom": 0, "magnetic_order": "none"}, "notes_on_the_results": {"notes": ["VASP then ran HSE06 on two of the defect's structures and on the perfect cell, with the atoms held. Those are the states that were stable in r²SCAN or might become so, and the hybrid hasn't tested any other charge. The valence-band top is the perfect cell's highest level, moved by r²SCAN's step from its k-point to the true top, and the gap of 9.6 eV is HSE06's by our DFT code.", "As the Fermi level rises through the gap, the defect's charge goes from +1 to 0. (+1/0) isn't settled: at a charge of 0, the search for a trapped electron found only one that has at most a quarter of its orbital on any one atom, and whose depth this method can't give. Such a carrier can still be a small polaron that one atom shares with its neighbours. By r²SCAN or r²SCAN+rVV10, with the self-interaction taken out, most that we examined had over two thirds of their orbital on seven atoms. It isn't known whether the defect can turn negative.", "Counting from the valence-band top, the study from r²SCAN's energies, in the same gap, has (+1/0) not settled.", "At a charge of +1, it has 7 F at 2.36 to 2.88 Å and 1 K at 2.46 Å, and one K atom has moved 1.2 Å away from it.", "In HSE06 some of the charge is in a band at a charge of 0, so that state is left out.", "These further numbers aren't settled. A state at a charge of 0 isn't counted, since some of the charge is in a band. If it is counted, then by HSE06's own states, at +1 and 0, (+1/0) lies 0.08 eV inside the conduction band. The energy of an electron in a wide orbital depends on the cell. At its one k-point, the perfect crystal's lowest empty level lies 0.66 eV above the conduction-band bottom, and the electron gains up to 0.17 eV by exchange with itself.", "HSE06 often makes so wide a gap too narrow, by a few tenths of an eV or, in the widest, by over 2 eV, so levels may lie further from one edge or both than is given, and one just inside the true gap may be missed."], "on_the_method": {"known_error": "This sort of defect wasn't checked systematically, but donors' levels deeper than 0.1 eV were 0.3 eV from measured ones on average, and anion vacancies' 0.5 eV."}}, "run_times": {"this_property": ["Our DFT code, r²SCAN single point (5 atoms, 128 k-points): 5 s on 4 vCPUs (AMD EPYC).", "Our DFT code, HSE06 single point with band energies (5 atoms, 5×5×5 k-mesh, bands at 1 k-point): 14 s on 16 vCPUs (AMD EPYC).", "Our DFT code, r²SCAN single point with band energies (5 atoms, 250 k-points, bands at 4 k-points): 5 s on 4 vCPUs (AMD EPYC).", "Our DFT code, r²SCAN DFPT Γ-point phonons, permittivity and Born charges with their ground state (5 atoms, 128 k-points, further k-points of its own for the field's response): 13 s on 4 vCPUs (AMD EPYC).", "pydefect, finite-size charge corrections, 12 runs: 2 to 4 s each on 4 vCPUs (AMD EPYC), summing to 32 s.", "Its runs, timed or not, include those on the perfect crystal, and the semilocal search for the defect's structures."]}}